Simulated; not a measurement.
{"material": "amorphous Hf₆₃Al₂₃Zr₁₄ oxide", "family": "amorphous high-κ oxides", "design": {"base": "Hf", "second": "Al", "second_percent": 23, "third": "Zr", "third_percent": 14, "fourth": null, "fourth_percent": 0, "nitrogen": 0}, "nominal_atomic_percent": {"Al": 7.97, "Hf": 21.84, "O": 65.34, "Zr": 4.85}, "method": "The learned potential PET-MAD-S 1.6 cooled 6 melts of about 101 atoms (starting temperature 4000 to 4500 K) at 89 to 98 K/ps, with its pressure corrected to DFT's, to 45% of their starting temperature, and then to 300 K in a few ps. r²SCAN+rVV10 then relaxed each glass's atoms and volume at 0 K. Springs kept the hot anions from pairing. So fast a quench leaves more disorder than a real glass has, and the composition may really crystallise or unmix. VASP then calculated the cells in r²SCAN+rVV10 at one k-point, without spin. A cell counts as relaxed if no force is over 0.15 eV/Å. A learned potential proposes how the ions follow a strain or a field, and directions in which it slides are pinned. That can leave one cell's modulus a fifth too high. The moduli are Voigt's averages, an upper bound. Neighbours are counted within 1.32 times the cation's usual distance to its three nearest anions, and their means are over the cations. The mean bond length averages each kind of bond's median. The formation energy is from the elements' crystals and molecules, whose runs had their own cutoff and k-meshes, with no correction. The electrons' responses are plain r²SCAN's. The spectrum is of independent electrons on a finer mesh, with the empty bands raised by HSE06's shift. Tauc's line is fitted where α is 30,000 to 200,000 per cm, and no gap is given where it ends well below the cells' lowest transitions. The index is at 633 nm, from ε∞ in a finite field, with that spectrum's dispersion.", "check_against_measurements": {"summary": "Against measurements on dense films and bulk glasses of oxides and oxynitrides, this method's mean error, and its root-mean-square error in a change, were: density 1% low and 5% (45 cases); Young's modulus 18% low and 21% (29 cases); index 1% high and 3% (34 cases); dielectric constant κ 3% low and 37% (76 cases); Tauc gap 13% low and 23% (31 cases, and 1 with no value). Over amorphous materials of all sorts, they were 1% high and 2% for 50 bond lengths, and 1% high and 13% for 53 coordination numbers. No formation energy or thermal conductivity was compared.", "properties": {"density": {"bar": "met", "least_change_taken_as_resolved": "12%"}, "Young's modulus": {"bar": "missed, with an error in a change of 21% (23% among films), against a bar of 11% and 64% for predicting no change", "least_change_taken_as_resolved": "26%"}, "refractive index": {"bar": "missed, with an error in a change of 4.1% among films, against a bar of 3.5% and 19% for predicting no change", "least_change_taken_as_resolved": "7%"}, "dielectric constant κ": {"bar": "missed, with an error in a change of 37% (45% among films), against a bar of 15% and 90% for predicting no change", "least_change_taken_as_resolved": "57%"}, "Tauc gap": {"bar": "missed, with an error in a change of 23%, against a bar of 9% and 39% for predicting no change", "least_change_taken_as_resolved": "26%"}, "mean bond length": {"bar": "missed, with an error in a change of 2.7% among films, against a bar of 2% and 22% for predicting no change", "least_change_taken_as_resolved": "4%"}, "mean coordination number": {"bar": "missed, with an error in a change of 13% (15% among films), against a bar of 10% and 69% for predicting no change", "least_change_taken_as_resolved": "17%"}}}, "density_g_per_cm3": {"mean": 7.734, "standard_error": 0.06, "cells": 6}, "youngs_modulus_gpa": {"mean": 148.798, "standard_error": 2.572, "cells": 6}, "refractive_index": {"mean": 2.028, "standard_error": 0.008, "cells": 4}, "static_dielectric_constant": {"mean": 17.475, "standard_error": 0.738, "cells": 4}, "tauc_gap_ev": {"mean": 5.443, "standard_error": 0.031, "cells": 4}, "mean_coordination": {"mean": 6.0, "standard_error": 0.043, "cells": 6}, "mean_bond_length_angstrom": {"mean": 2.056, "standard_error": 0.003, "cells": 6}, "formation_energy_ev_per_atom": {"mean": -3.608, "standard_error": 0.005, "cells": 6}, "reuss_lower_bound_on_youngs_modulus_gpa": 133.753, "neighbours": {"Al": {"O": {"number": 4.688, "median_distance_angstrom": 1.813}}, "Hf": {"O": {"number": 6.379, "median_distance_angstrom": 2.103}}, "O": {"Al": {"number": 0.568, "median_distance_angstrom": 1.813}, "Hf": {"number": 2.126, "median_distance_angstrom": 2.103}, "Zr": {"number": 0.487, "median_distance_angstrom": 2.136}}, "Zr": {"O": {"number": 6.433, "median_distance_angstrom": 2.136}}}, "spectrum": {"note": "Near and below the gap it includes the defect states that so fast a quench leaves.", "photon_energy_ev": [4.4, 4.9, 5.4, 5.9, 6.4, 6.9, 7.4, 7.9, 8.4], "epsilon_2": [0.0, 0.0, 0.021, 0.276, 1.075, 2.245, 3.605, 4.508, 4.948]}, "notes_on_the_results": {"remarks": ["HSE06's highest filled and lowest empty levels at Γ, which may be a defect's, lie 5.37, 5.50, 5.17, 5.29 eV apart in the cells. It puts the six levels on each side of the gap 1.14 eV further apart, on average, than r²SCAN does.", "Tauc's line is fitted to the cells' mean r²SCAN spectrum of independent electrons, raised by that much, where α is 30,000 to 200,000 cm⁻¹. α first reaches 10,000 cm⁻¹ at 5.65 eV and 100,000 cm⁻¹ at 6.25 eV.", "The cells' own indices are 2.032, 2.008, 2.025, 2.047, and those cells' mean density is 7.675 g/cm³."]}, "run_times": ["melt and quench on the learned potential PET-MAD-S 1.6 (with VASP's single points, to correct its pressure), 6 runs (101 atoms): 6,302 to 6,696 s each on 4 vCPUs (AMD EPYC).", "r²SCAN+rVV10 relaxation in VASP, 6 runs (101 atoms): 355 to 884 s each on 16 vCPUs (AMD EPYC, Intel Xeon).", "r²SCAN response to a field in VASP, 4 runs (101 atoms): 807 to 2,130 s each on 16 vCPUs (AMD EPYC, Intel Xeon).", "r²SCAN+rVV10 force constants in VASP, 4 runs (101 atoms): 501 to 893 s each on 16 vCPUs (AMD EPYC, Intel Xeon).", "r²SCAN+rVV10 elastic constants in VASP, 6 runs (101 atoms): 1,163 to 1,566 s each on 16 vCPUs (AMD EPYC).", "HSE06 levels in VASP, 4 runs (101 atoms): 251 to 369 s each on 16 vCPUs (AMD EPYC).", "r²SCAN optical spectrum in VASP, 4 runs (101 atoms): 706 to 952 s each on 16 vCPUs (AMD EPYC)."]}